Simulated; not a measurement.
{"formula": "Sc2Zn2In", "space_group": "Cmmm", "property": "orbital make-up of the electronic states", "method": {"name": "r²SCAN, with Löwdin's projections of the states", "program": "our DFT code", "known_error": "In our tests on 61 crystals, our DFT code and VASP agreed within 0.05 eV on a centre and 1 point on a share nine times in ten, but another choice of orbitals often changes a share by 10 to 60% of itself, and typically moves a centre by 0.1 eV, or by 0.3 for an early metal's d and 0.7 for a metal's p."}, "notes": ["Our DFT code projects the states on free atoms' orbitals, made orthogonal by Löwdin's method, and our own script averages over energy, so counts and shares are approximate.", "A shell's centre is the mean energy of the middle 80% of its filled states, over all its element's atoms, and its marks are the means around their 10% and 90% points. Its count includes its share of the bonds, so a formally empty shell has one too.", "In our tests against measurement (in arXiv:1505.05245 and arXiv:2007.11150), r²SCAN put the d states of Zn and Cd 1.6 to 3.2 eV too high.", "Energies are from the Fermi level, and states are counted down to −17 eV. A shell may have gaps between its marks, so its centre is a mean and needn't be a level. Weight in a distant band can pull a mark far out, and the centre too.", "Densities of states are of both spins, and are converged to about 5%, except beside narrow peaks and in dips. Those at the Fermi level are averaged over about 0.1 eV, so beside a steep edge they take in its tail.", "The rest of the states lies in shells that aren't named, such as most elements' outer s, or in no orbital, as between the atoms. Most metals' empty p shells aren't projected on, so their neighbours' counts and shares take in part of that weight.", "The d shell of Sc is wide enough to take in part of the neighbours' states, so its weight in the filled states and at the Fermi level can be too high.", "These states are calculated without spin–orbit coupling, which would split In 5p."], "caution": "The crystal's structure or ground state is in some doubt; see the notes after the results.", "structure": {"cell": {"a": 4.289, "b": 13.62, "c": 3.288}, "sites": [["Sc", "4i", 0, 0.1223, 0], ["Zn", "4j", 0, 0.2962, 0.5], ["In", "2c", 0.5, 0, 0.5]], "relaxed_in": "r²SCAN", "starting_structure": "a calculated one from the Alexandria database"}, "values": {"filled_shells": {"Sc 3d": {"electrons_per_atom": 2.0, "centre_eV": -1.54, "lower_mark_eV": -5.2, "upper_mark_eV": -0.2}, "Zn 3d": {"electrons_per_atom": 9.9, "centre_eV": -7.42, "lower_mark_eV": -7.8, "upper_mark_eV": -7.0}, "In 5s": {"electrons_per_atom": 1.3, "centre_eV": -5.93, "lower_mark_eV": -8.0, "upper_mark_eV": -2.6}, "In 5p": {"electrons_per_atom": 2.9, "centre_eV": -2.47, "lower_mark_eV": -6.0, "upper_mark_eV": -0.7}}, "states_at_the_fermi_level_per_eV_per_atom": 0.75, "mean_states_per_eV_per_atom_in_ranges_from_the_fermi_level": {"−1.5 to 0 eV": 0.6, "−0.3 to 0 eV": 0.71, "0 to 0.3 eV": 0.98, "0 to 1.5 eV": 0.64}, "shares_at_the_fermi_level_percent": {"Sc 3d": 72, "In 5p": 9, "Zn 3d": 1, "In 5s": 1, "the rest": 18}, "states_at_the_fermi_level_per_eV_per_atom_of_its_element": {"Sc 3d": 1.35, "Zn 3d": 0.019, "In 5s": 0.022, "In 5p": 0.32}}, "ground_state": {"method": "r²SCAN", "program": "our DFT code", "energy_above_hull_meV_per_atom": 13, "magnetic_order": "none"}, "notes_on_the_results": {"notes": ["Within 1.5 eV of the Fermi level the density of states, per eV and atom and averaged over about 0.1 eV, is highest (1.06) at +0.20 eV. It stays above half of that from −0.93 to +0.42 eV. Within 1.5 eV of the Fermi level it is lowest (0.25) at +0.75 eV.", "The remaining notes are on the crystal's structure and ground state.", "Learned potentials relaxed some other structures of this formula and put them higher, and DFT didn't calculate them, so one may still be lower."]}, "run_times": {"this_property": ["Our DFT code, r²SCAN single point with density of states (5 atoms, 891 k-points, 5,120-point k-mesh for the density of states): 26 s on 16 vCPUs (Intel Xeon)."]}}